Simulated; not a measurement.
{"formula": "Cd6NiO8", "space_group": "Fm-3m", "property": "spin–orbit splittings at the band edges", "method": {"name": "r²SCAN with spin–orbit coupling", "program": "dft", "known_error": "In our tests on 11 semiconductors with no atom heavier than tellurium, r²SCAN's split-off energies were typically 5% under the measured ones (in Carrier and Wei, arXiv:cond-mat/0403409), while its gaps are usually too narrow, and its spin splittings have had only one test against measurement (Sakano et al., arXiv:1205.3005)."}, "notes": ["The bands, and so the gap, were made self-consistent with spin–orbit coupling, with no atom moved.", "The crystal has an inversion, which with time reversal keeps every level twofold, so no band's spins are split.", "The remaining notes are on the crystal's structure and ground state.", "In a compound of low-spin Fe, Co or Ni without moments, the gap in r²SCAN+U can be too wide as well as too narrow."], "values": {"r²SCAN_gap_without_the_coupling_eV": 0.8, "r²SCAN_gap_with_the_coupling_eV": 0.79, "valence_top_at": "Γ", "conduction_bottom_at": "Γ", "valence_spin_splitting_meV": 0, "valence_spin_splitting_coefficient_α_eV_Å": 0, "conduction_spin_splitting_meV": 0, "conduction_spin_splitting_coefficient_α_eV_Å": 0}, "structure": {"cell": {"a": 9.232}, "sites": [["Cd", "24d", 0, 0.25, 0.25], ["Ni", "4a", 0, 0, 0], ["O", "8c", 0.25, 0.25, 0.25], ["O", "24e", 0.2068, 0, 0]], "relaxed_in": "r²SCAN+U (U = 2.4 eV on Ni)", "starting_structure": "a calculated one from the Open Quantum Materials Database"}, "ground_state": {"method": "r²SCAN+U", "program": "dft", "energy_above_hull_meV_per_atom": 26, "magnetic_order": "none"}, "notes_on_the_results": {"notes": ["Without the coupling, the valence edge at Γ is a threefold level. With it, the second pair of levels there lies 6.6 meV lower than the first, and the third 16 meV lower. The closest fit to one threefold level has a split-off energy of 12 meV. That doesn't count as a value, since without the coupling another level lies only 19 meV beyond it, and may be among those pairs.", "Without the coupling, the conduction edge isn't a threefold level that lies clear of the other bands, so it gets no split-off energy."]}, "run_times": {"this_property": ["r²SCAN single point, 2 runs (15 atoms): 4 s (4×4×4 k-mesh) and 14 s (6×6×6 k-mesh) on 4 vCPUs.", "r²SCAN single point with band energies, 2 runs (15 atoms, 5×5×5 k-mesh): 11 s (bands at 2 k-points) and 15 s (bands at 29 k-points) on 4 vCPUs (Intel Xeon).", "r²SCAN+SOC single point with band energies (15 atoms, 4×4×4 k-mesh, with a search for the band edges over many further k-points): 10 s on 16 vCPUs (Intel Xeon).", "Together these used 5.6 vCPU-minutes."]}}